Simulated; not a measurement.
{"material": "amorphous Zr₈₁Ta₁₉ oxide", "nominal_atomic_percent": {"O": 67.69, "Ta": 6.14, "Zr": 26.17}, "how_its_cells_were_made": "The learned potential PET-MAD-S 1.6 cooled 6 melts of about 99 atoms (starting temperature 3600 to 4000 K) at 80 to 270 K/ps, with its pressure corrected to DFT's, to 45% of their starting temperature, and then to 300 K in a few ps. VASP, in r²SCAN+rVV10 without spin, then relaxed each glass's atoms and volume at 0 K. Springs kept the hot anions from pairing. So fast a quench leaves more disorder than a real glass has, and the composition may really crystallise or unmix.", "cells": 6, "density": {"method": "The volume that VASP's r²SCAN+rVV10 gave after the learned potential's quench.", "known_error": "It was 4% from the measured density (root mean square) in 45 oxide glasses and dense films.", "g_per_cm3": 6.18}, "thermal_conductivity": {"method": "Calculated by the harmonic theory of Allen and Feldman, in r²SCAN+rVV10 without spin, by our plane-wave PAW DFT code. That relaxed each cell's atoms again at its volume, to 0.003 eV/Å, and found its force constants by perturbation theory, at 500 eV and Γ. They were interpolated to 4×4×4 wavevectors, with the long-ranged forces of the Born charges. A mode's diffusivity sums its couplings to the others by the heat flux, and we gave that sum's delta function a Gaussian's standard deviation of 1.1 to 1.2 meV, which is four spacings of the lower half of the modes. The modes have Bose–Einstein statistics, and the structure is frozen at every temperature. Anharmonicity, the long free paths of sound waves, any electrons' heat and a film's interfaces are left out.", "known_error": "It usually reads low, and it failed its check on films. For about 55 bulk oxide glasses at room temperature, it gave a median 0.8 of the measured value, and 0.65 to 1.1 for eight in ten. About a quarter of those were measured as diffusivities, which we multiplied by our own heat capacities. For 19 oxide and nitride films the median was 0.8 too, but that range was 0.5 to 1.6, and it predicted the changes between one laboratory's films no better than assuming none. In–Zn and In–Ga–Zn oxides read 0.45 to 0.75, and no oxide of Hf or Zr could be checked. Other temperatures are nearly unchecked, and the cold values can be much lower still, as Si₃N₄'s was at 100 K.", "numerical_tests": "In tests on three to fourteen oxide cells each, other k-points, a higher cutoff or HSE06 moved the value at 300 K by under 2%. Twice the atoms moved Al₂O₃'s by 2%, and SiO₂'s by −1 ± 8%. VASP's force constants, with our own sum, agreed within 3% in two cells.", "cautions": ["Some of these results are doubtful; see the notes after them."], "at_300_k_w_per_m_k": 0.992, "its_standard_error_over_the_cells": 0.008, "by_cell_at_300_k_w_per_m_k": {"1": 0.98, "2": 0.959, "3": 1.0, "4": 0.996, "5": 1.0, "6": 1.01}, "thermal_diffusivity_at_300_k_mm2_per_s": 0.391, "by_temperature_w_per_m_k": {"100 K": 0.47, "150 K": 0.672, "200 K": 0.817, "250 K": 0.92, "300 K": 0.992, "400 K": 1.08, "500 K": 1.13, "600 K": 1.16}, "notes_on_the_results": {"cautions": ["In cell 4, some interpolated modes away from Γ are imaginary, and are left out."]}}, "minimum_thermal_conductivity": {"method": "Cahill and Pohl's formula, for comparison, with the speeds of sound from Voigt's averages of VASP's r²SCAN+rVV10 elastic constants. For those a learned potential proposed how the ions follow a strain.", "known_error": "For about 75 oxides and nitrides, the value at 300 K was a median 1.0 times the measured one, and 0.7 to 1.6 for eight in ten. Such cells' Young's moduli average about a fifth under the measured ones, so the speeds are probably a tenth low.", "longitudinal_and_transverse_speeds_km_per_s": [5.59, 2.8], "at_300_k_w_per_m_k": 1.0, "at_high_temperature_w_per_m_k": 1.2}, "thermodynamics": {"method": "Our harmonic sums over the same r²SCAN+rVV10 modes of our DFT code, at constant volume.", "known_error": "They weren't checked against measurements. They leave out anharmonicity, expansion, the glass transition and the configurational entropy.", "heat_capacity_j_per_g_k": {"100 K": 0.159, "150 K": 0.249, "200 K": 0.32, "250 K": 0.372, "300 K": 0.41, "400 K": 0.459, "500 K": 0.486, "600 K": 0.502}, "vibrational_entropy_at_300_k_j_per_k_and_mole_of_atoms": 18.9, "zero_point_energy_mev_per_atom": 69.2}, "vibrations": {"method": "Our sums over the same harmonic r²SCAN+rVV10 modes and Allen–Feldman diffusivities of our DFT code, with the cells pooled. A participation ratio is 1 where all atoms share a mode's energy equally.", "known_error": "They weren't checked against measurements. In four cells of various glasses, VASP's wavenumbers agreed within about 5 cm⁻¹ (root mean square). So small a cell describes the lowest band poorly, and overstates a localised mode's participation ratio.", "columns": ["per cent of the modes", "their mean diffusivity in mm²/s", "per cent of the conductivity at 300 K", "their mean participation ratio at Γ", "per cent of the infrared intensity at Γ, by the Born charges of every cell"], "by_wavenumber_per_cm": {"0 to 50": [1.3, 1.04, 4.6, 0.21, 0.2], "50 to 100": [5.6, 0.604, 11.4, 0.25, 0.8], "100 to 150": [8.6, 0.487, 13.7, 0.31, 1.7], "150 to 200": [8.8, 0.445, 12.6, 0.37, 3.8], "200 to 250": [8.8, 0.407, 11.1, 0.42, 7.0], "250 to 300": [9.0, 0.361, 9.6, 0.44, 11.3], "300 to 350": [8.3, 0.335, 7.7, 0.44, 14.6], "350 to 400": [7.8, 0.322, 6.5, 0.41, 13.7], "400 to 450": [7.5, 0.312, 5.7, 0.39, 13.7], "450 to 500": [7.1, 0.303, 4.8, 0.36, 8.8], "500 to 550": [6.6, 0.289, 3.9, 0.32, 7.6], "550 to 600": [5.2, 0.285, 2.8, 0.29, 4.7], "600 to 650": [3.8, 0.272, 1.8, 0.26, 4.5], "650 to 700": [3.3, 0.284, 1.4, 0.28, 2.3], "700 to 750": [3.3, 0.29, 1.3, 0.26, 1.6], "750 to 800": [2.4, 0.246, 0.7, 0.19, 1.6], "800 to 850": [1.5, 0.18, 0.3, 0.11, 1.1], "850 to 900": [0.9, 0.075, 0.1, 0.06, 0.7], "900 to 950": [0.2, 0.052, 0.0, 0.03, 0.3]}}, "dielectric_response": {"method": "Perturbation theory in r²SCAN+rVV10 by our DFT code, on a shifted 2×2×2 mesh, with the ions' part from the harmonic modes at Γ. One soft mode can dominate that part in a cell, so these are medians over every cell.", "known_error": "These weren't themselves checked against measurements. In 356 oxide cells both constants were a median 2% above those of a method in VASP, whose static constant erred by about 25% against measured oxides. That one was 1.6 to 1.8 times too high for five of nine films with much La or Zr, and only 0.4 to 0.6 of the four highest measured constants, those of Nb₂O₅, SrTa₂O₆, LaLuO₃ and a bismuth borate.", "electronic_dielectric_constant": 4.79, "static_dielectric_constant": 24.2, "mean_born_charges_e": {"O": -2.59, "Ta": 6.05, "Zr": 5.25}}, "notes_on_the_results": {"remarks": ["2 of the 6 melts showed Bragg peaks at first, and ended amorphous only when cooled again, faster."]}, "run_times": ["r²SCAN+rVV10 relaxation, perturbation theory with a field and Allen–Feldman sums in our DFT code, 6 runs (99 atoms): 454 to 585 s each on 16 vCPUs (AMD EPYC)."]}